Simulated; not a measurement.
{"subject": "Diffusion of one O adatom on graphene", "series": ["Adatoms on graphene, in which the adatom changes", "O adatoms on free-standing monolayers, in which the monolayer changes"], "substrate": "The cell has C₅₀ and one adatom, in 12.27 × 12.27 Å at 60°, and is 15.5 Å high. The sheet is free-standing, with no atom held, and its unstrained r²SCAN+rVV10 lattice constant is 2.455 Å. The clean slab was relaxed in each semilocal method, also from one random shake, which found nothing lower by over 0.02 eV.", "method": {"r²SCAN+rVV10": "Plane-wave PAW in the DFT code, with a cutoff of 570 eV (the middle of a smooth one), 4 × 4 k-points centred on Γ, Gaussian smearing of 0.05 eV extrapolated to zero, and a dipole correction. Spin is collinear, with a free moment. Each site and saddle is converged to 0.03 eV/Å on DFT's own forces, and each saddle's DFT curvature along its path is negative or nearly zero, unless a doubt says otherwise. Forces had an SCF tolerance of 1e-6 eV an atom, which is looser than the default. Each energy had the default, and the program's search for lower electronic states.", "rev-vdW-DF2": "Converged in the same way at its own lattice constant (+0.4%), with a cutoff of 510 eV. Its points began at r²SCAN+rVV10's, and it had no search of its own for other sites or paths.", "PBEsol": "Converged in the same way at its own lattice constant (+0.2%), with a cutoff of 510 eV. Its points began at r²SCAN+rVV10's, and it had no search of its own for other sites or paths.", "search": "The learned potential PET-MAD-S v1.6.0 and then PET-OMAD-S v1.0.0, corrected to this case's 11 r²SCAN+rVV10 points, proposed the structures. From 4 unlike places it found 1 site and traced 1 path between sites. Exchange with the surface's atoms isn't covered. Every energy here is DFT's, but which sites a saddle joins, and the stability of each point in other directions, rest on that corrected potential.", "left_out": "The energies have no zero-point or thermal part, and no spin–orbit coupling. The cell is neutral, and the surface has no defects but those named."}, "known_errors": ["Against 87 measured barriers on flat faces, mostly of metals, r²SCAN+rVV10's median error is 26% (0.08 eV), more often too high than too low, which misses our mark of 20%. Between cases that share an adatom or a substrate and differ by over 0.1 eV, it has the right order in 169 of 186 pairs, with a mean error of 47% of the mean difference. The measurements have errors too, and those of different laboratories sometimes differ severalfold. Only 9 of them aren't on metals (Ge(001), Si(001), TiO2(110), graphene), and there the median error is 31% (0.09 eV), or 26% in PBEsol.", "Against 26 measured adsorption energies of metal atoms, nearly all on metals, r²SCAN+rVV10's median error is 26% (0.53 eV; always guessing the measured median gives 15%), and it binds too strongly in 21. That misses our mark of 10%.", "A harder search from other starts, begun on another potential, was made for 10 random cases of this sort. It changed 1 of 8 barriers by over 0.03 eV (+0.03 eV), and 1 more had a value in only one of the searches. Rearranged structures are only met by chance, and it met one over 0.1 eV below the usual search's lowest in none of those cases. In one its lowest site was 0.4 eV (15%) higher.", "In 5 random cases on sheets, a wider cell changed barriers by a mean of 0.01 eV (2% of their mean size) and at most 0.02 eV, and adsorption energies by a mean of 0.03 eV (1% of their mean size) and at most 0.08 eV. In 1 case the larger cell gave no barrier."], "meanings": "An adsorption energy is from the clean slab and the free atom, and is negative where the atom binds. A barrier for hopping is the highest saddle on the lowest route that was found from the adatom's lowest site to a copy of it, less that site's energy. A structure counts as rearranged, and not as a site, if an atom of the slab has left its place, or if the adatom lies over 2 Å below where it would touch the slab from above (by covalent radii).", "energies_eV": {"barrier for hopping, in the easiest direction": {"r²SCAN+rVV10": 0.826, "rev-vdW-DF2": 0.708, "PBEsol": 0.901}, "adsorption energy": {"r²SCAN+rVV10": -1.766, "rev-vdW-DF2": -2.152, "PBEsol": -2.579}}, "agreement_between_methods": ["The barrier for hopping spans 0.193 eV among these 3 methods, or 24% of their mean size.", "The adsorption energy spans 0.813 eV among these 3 methods, or 38% of their mean size.", "They agree on the sign of each energy that more than one of them gives."], "rates_per_second": {"about": "At 25, 100, 250 and 400 °C, for crossing one copy of that saddle from the site that its barrier counts from, by transition-state theory with no tunnelling or recrossing. Every method takes r²SCAN+rVV10's prefactors, which treat the adatom alone, on a held slab, as a quantum harmonic oscillator. The prefactors haven't been checked against measurements, and an error of 0.1 eV in a barrier changes a rate 49-fold at 25 °C and 5.6-fold at 400 °C.", "hopping, in the easiest direction": {"prefactor": "8.7e13, 7.6e13, 6.7e13, 6.4e13 (from vibrations of 12.5, 16.2 and 21.4 THz at the site, and 3.4 and 22.0 THz across the saddle)", "r²SCAN+rVV10": "9.5e-1, 5.3e2, 7.4e5, 4.2e7", "rev-vdW-DF2": "9.4e1, 2.1e4, 1.0e7, 3.2e8", "PBEsol": "5.2e-2, 5.2e1, 1.4e5, 1.1e7", "fastest_over_slowest": "1.8e3, 4.0e2, 72, 28"}}, "routes_in_r²SCAN+rVV10": {"barrier for hopping, in the easiest direction": "Routes of this height span the whole plane. On the corrected potential one of them has 2 moves, of 1.2 and 1.2 Å, and advances by (1.2, 2.1) Å."}, "sites_and_saddles_in_r²SCAN+rVV10": {"lowest site": {"place": "a bond's middle", "nearest_neighbours_A": "2 C at 1.45", "height_over_the_clean_slab's_outermost_atom_A": 1.65, "most_displaced_atom_of_the_slab": "C, by 0.42 Å", "adatom's_Bader_charge_e": -0.87, "adatom's_Hirshfeld_moment_muB": 0.0, "change_in_the_work_function_eV": 0.31, "atoms_around_the_adatom_A": "O 0.00 0.00 0.00; C 0.66 -0.38 -1.23; C -0.65 0.38 -1.23; C -1.88 -0.37 -1.51; C 0.62 -1.81 -1.51; C -0.62 1.81 -1.50; C 1.88 0.37 -1.50; C -1.85 -1.76 -1.55; C -0.60 -2.48 -1.55; C 0.60 2.49 -1.55; C 1.85 1.77 -1.55; C 1.84 -2.49 -1.64; C -3.08 0.35 -1.64; C -1.84 2.49 -1.64; C 3.08 -0.35 -1.64; C -3.07 1.77 -1.66; C 3.07 -1.77 -1.66"}, "saddle of the hop": {"energy_over_the_lowest_site_eV": 0.826, "place": "the site above C", "nearest_neighbours_A": "1 C at 1.40", "height_over_the_clean_slab's_outermost_atom_A": 1.82, "most_displaced_atom_of_the_slab": "C, by 0.43 Å", "adatom's_Bader_charge_e": -0.9, "adatom's_Hirshfeld_moment_muB": 0.0, "change_in_the_work_function_eV": 1.03, "adatom's_rough_share_of_the_motion_along_the_path": 0.92, "atoms_around_the_adatom_A": "O 0.00 0.00 0.00; C 0.03 0.01 -1.40; C -1.22 0.73 -1.74; C 0.03 -1.44 -1.74; C 1.29 0.73 -1.74; C -2.42 0.02 -1.80; C -1.19 -2.12 -1.80; C -1.20 2.13 -1.79; C 1.25 -2.12 -1.79; C 1.27 2.13 -1.80; C 2.49 0.02 -1.80; C -2.42 -1.41 -1.80; C 0.03 2.84 -1.80; C 2.49 -1.41 -1.80; C -3.65 0.72 -1.84; C -1.19 -3.54 -1.84; C -2.43 2.85 -1.83; C 1.26 -3.54 -1.83"}}, "clean_surface": {"work_function_eV": {"r²SCAN+rVV10": 4.27, "rev-vdW-DF2": 4.4, "PBEsol": 4.31}}, "free_atom": {"moment_muB": {"r²SCAN+rVV10": 2.0, "rev-vdW-DF2": 2.0, "PBEsol": 2.0}}, "run_times": ["r²SCAN+rVV10 scan of a sheet's lattice constant in the DFT code (2 atoms): 6 s on 8 vCPUs (AMD EPYC).", "r²SCAN+rVV10 relaxation of a clean slab (50 atoms): 67 s on 16 vCPUs (AMD EPYC).", "search for sites and paths on the learned potential PET-MAD-S v1.6.0 (51 atoms): 38 s on 8 vCPUs (Intel Xeon).", "r²SCAN+rVV10 single points that steer the search in the DFT code (51 atoms): 178 s on 16 vCPUs (AMD EPYC).", "search for sites and paths on the learned potential PET-OMAD-S v1.0.0, corrected to the DFT points so far, 2 runs (51 atoms): 54 to 62 s each on 8 vCPUs (AMD EPYC, Intel Xeon).", "r²SCAN+rVV10 points that settle a minimum, and its search for lower states, in the DFT code (51 atoms): 174 s on 16 vCPUs (AMD EPYC).", "r²SCAN+rVV10 points that settle a saddle, and its search for lower states, in the DFT code (51 atoms): 379 s on 16 vCPUs (AMD EPYC).", "r²SCAN+rVV10 single point of a clean slab, with the search for lower states, in the DFT code (50 atoms): 67 s on 16 vCPUs (AMD EPYC).", "r²SCAN+rVV10 states of a free atom in the DFT code (1 atoms): 51 s on 8 vCPUs (AMD EPYC).", "r²SCAN+rVV10 single points for the adatom's vibrations in the DFT code, 2 runs (51 atoms): 127 to 129 s each on 16 vCPUs (AMD EPYC, Intel Xeon).", "rev-vdW-DF2 scan of a sheet's lattice constant in the DFT code (2 atoms): 8 s on 8 vCPUs (AMD EPYC).", "rev-vdW-DF2 relaxation of a clean slab, 2 runs (50 atoms): 6 to 47 s each on 16 vCPUs (AMD EPYC).", "rev-vdW-DF2 single point of a clean slab, with the search for lower states, in the DFT code (50 atoms): 53 s on 16 vCPUs (AMD EPYC 9R45).", "rev-vdW-DF2 states of a free atom in the DFT code (1 atoms): 38 s on 8 vCPUs (AMD EPYC).", "rev-vdW-DF2 points that settle a minimum, and its search for lower states, in the DFT code (51 atoms): 116 s on 16 vCPUs (AMD EPYC).", "rev-vdW-DF2 points that settle a saddle, and its search for lower states, in the DFT code (51 atoms): 222 s on 16 vCPUs (AMD EPYC).", "PBEsol scan of a sheet's lattice constant in the DFT code (2 atoms): 5 s on 8 vCPUs (AMD EPYC).", "PBEsol relaxation of a clean slab, 2 runs (50 atoms): 5 to 38 s each on 16 vCPUs (AMD EPYC).", "PBEsol single point of a clean slab, with the search for lower states, in the DFT code (50 atoms): 57 s on 16 vCPUs (Intel Xeon).", "PBEsol states of a free atom in the DFT code (1 atoms): 16 s on 8 vCPUs (AMD EPYC).", "PBEsol points that settle a minimum, and its search for lower states, in the DFT code (51 atoms): 143 s on 16 vCPUs (Intel Xeon).", "PBEsol points that settle a saddle, and its search for lower states, in the DFT code (51 atoms): 271 s on 16 vCPUs (Intel Xeon)."]}